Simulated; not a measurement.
{"material": "amorphous SiO₂/largely crystalline HfO₂ with an oxide layer of 50% Eu and 50% Nb", "family": "dipole layers between amorphous silica and largely crystalline hafnia", "design": {"dopant": "Eu", "codopant": "Nb", "share": 50}, "added_cations_1e14_per_cm2": {"Eu": 3.63, "Nb": 3.63}, "method": "Learned potentials made this structure. NEP89 quenched the two films, and PET-MAD relaxed them, and then, with every mass set to 25 u, melted the middle of the stack at 5000 K, held it at 3200 K for 4.5 ps, cooled it to 1400 K in 9 ps and then to 100 K, and relaxed it. r²SCAN in VASP at 420 eV (PAW, Γ point, dipole correction) then relaxed it for up to 12 steps, towards 0.12 eV/Å. Atoms tagged 0 stayed where the potentials put them, and those tagged 2 moved as one body. A threshold shift is the vacuum step of a blank, which is the same stack with a layer of HfO₂, less this stack's. The learned potential is poor for open 4f shells, so it melted Y in place of Eu, and only the DFT relaxation tells the two apart. There Eu is trivalent, with its 4f electrons held in the core, so their levels are left out of the gap. Our DFT code has no PAW file of Eu, Gd or Yb with 4f in the core, so VASP calculated these cells. The undoped ones are our DFT code's.", "check_against_measurements": "This method missed its check: for six elements, differences between mean shifts were 0.32 V off, where 0.25 was allowed and predicting no change gives 0.44. That supports a large change's direction, and not its size. The other quantities are unchecked. No measured shift was compared for Eu. No measured shift was compared for Nb.", "limits": "There is no silicon channel, gate metal or fixed charge, and the layer was put at the interface by hand. The potentials have no explicit long-range electrostatics. PET-MAD's energies favour large dipoles more than r²SCAN's do, so it probably exaggerates differences between layers. The slab's free faces can set its gap. The melt's height is fixed by an assumed volume for each oxide, which the added thickness mostly repeats.", "note": "This is one small glass. Its step scatters from glass to glass by 0.6 to 1.2 V, depending on the layer, so only the mean of many is a prediction. A state's shares are of its weight inside VASP's PAW spheres, and another division would give other shares.", "zero_of_the_shifts": "The blank only adds HfO₂ to HfO₂, which should shift nothing, yet its vacuum step lies 0.26 ± 0.05 V from that of the stack with no layer, for an unknown cause. So the zero of these shifts is unsure by about that much, and those from the blank were mostly more negative than the measured ones. This layer's mean shift is negative from the blank and positive from the stack with no layer, so the calculation doesn't show which way it moves a threshold.", "threshold_shift_of_all_cells_V": {"mean": -0.213, "standard_error": 0.067, "cells": 127, "mean_from_the_stack_with_no_layer": 0.052}, "r2SCAN": {"vacuum_step_hafnia_less_silica_eV": -1.364, "slab_gap_eV": 3.596, "highest_filled_state_shares": {"O": 0.85, "Si": 0.0, "Hf": 0.05, "Nb": 0.05, "Eu": 0.05}, "lowest_empty_state_shares": {"O": 0.14, "Si": 0.0, "Hf": 0.09, "Nb": 0.76, "Eu": 0.01}, "threshold_shift_V": 0.817, "largest_force_left_eV_per_angstrom": 0.395, "dopants": {"Eu": {"effective_coordination_number": 5.63, "oxygen_bond_angstrom": 2.354, "share_of_its_oxygens_on_Si": 0.41, "share_of_its_oxygens_on_Hf": 0.47}, "Nb": {"effective_coordination_number": 5.02, "oxygen_bond_angstrom": 1.97, "share_of_its_oxygens_on_Si": 0.09, "share_of_its_oxygens_on_Hf": 0.73}}, "Si_O_Si_bridges": 44, "oxygens_on_one_Si": 8, "O_O_bonds": 0}, "structure_from_the_learned_potentials": {"cell_angstrom": [10.5, 10.5, 30.0], "elements": "O O Si Si O O O O O Si O O O Si Si Si O O Si O Si O O Si O Si O Si O O O O O O O Si Si O Si O Si Si Si O O O Si Si O Si O O O O Si O O Si O O O O O O Si O O O O O Si O Hf O O O O Hf Hf Hf O O O O O Hf O Hf O Hf O O O O Hf Hf O O Hf O O O Hf Hf Hf O O O O Hf O O Hf O O Hf Hf O O O O O O O O Hf O Hf O O O O Hf O O O Hf Hf O Hf O O Hf O Nb O Eu O O O Nb O O O Eu O O O O Nb Eu Nb O O O O Eu O", "tags": "010111000101001111101011001110110110000000100001010000011011101101010011221212221111212121112222121211121222112221121122122111121112122122211212111111111111111111111111", "positions_angstrom": [[4.548, 9.423, 6.49], [9.714, 3.715, 9.558], [1.286, 8.733, 9.1], [2.368, 2.073, 9.425], [1.977, 3.098, 12.408], [5.453, 0.043, 12.271], [8.358, 1.677, 8.661], [8.595, 7.397, 7.954], [8.01, 4.345, 7.766], [4.558, 5.954, 10.505], [7.079, 8.586, 6.001], [1.313, 0.352, 12.685], [4.397, 6.359, 8.878], [4.321, 5.8, 7.381], [7.779, 8.224, 14.062], [4.668, 0.15, 13.699], [8.743, 8.751, 10.107], [9.642, 4.8, 15.226], [9.436, 4.737, 10.766], [0.946, 1.65, 8.643], [9.35, 7.434, 9.369], [2.76, 8.645, 8.412], [6.069, 1.213, 9.962], [2.384, 1.514, 12.35], [8.089, 6.135, 5.775], [7.242, 4.876, 6.421], [7.943, 0.368, 11.55], [6.462, 1.063, 11.516], [4.15, 9.238, 14.301], [6.336, 0.711, 5.519], [4.792, 7.261, 11.37], [3.112, 5.39, 11.238], [6.229, 2.314, 7.558], [6.609, 7.755, 15.062], [3.559, 1.296, 13.421], [0.662, 1.818, 7.032], [0.393, 9.435, 6.425], [3.767, 2.085, 8.493], [6.037, 2.273, 5.96], [2.039, 2.406, 6.456], [8.977, 3.139, 8.23], [6.831, 1.205, 8.559], [0.985, 9.354, 12.147], [0.237, 0.528, 6.126], [6.647, 10.227, 7.938], [4.456, 2.57, 5.82], [3.451, 2.866, 7.075], [8.468, 9.334, 11.594], [1.895, 8.942, 5.983], [1.92, 4.282, 11.286], [9.952, 2.892, 6.947], [6.951, 3.549, 5.449], [3.434, 4.455, 7.357], [9.718, 8.455, 5.832], [8.378, 7.651, 6.367], [6.416, 4.871, 13.468], [2.003, 3.602, 9.831], [3.227, 8.516, 6.838], [1.645, 8.078, 12.9], [0.402, 4.964, 11.584], [2.768, 1.277, 10.765], [3.613, 6.975, 6.511], [6.375, 2.541, 12.155], [5.705, 4.799, 10.835], [6.135, 9.835, 6.44], [8.928, 6.17, 10.264], [0.512, 7.299, 9.276], [7.43, 8.453, 12.482], [0.296, 9.447, 8.038], [5.799, 5.492, 6.815], [6.642, 4.156, 12.06], [1.377, 9.39, 10.554], [1.473, 0.177, 23.021], [5.308, 8.931, 22.542], [6.578, 10.277, 17.172], [0.105, 0.181, 24.494], [1.184, 7.157, 20.927], [9.31, 1.927, 24.122], [1.472, 7.177, 23.02], [9.31, 8.925, 24.124], [1.108, 5.76, 18.759], [5.728, 0.708, 14.786], [1.216, 3.712, 20.712], [9.218, 0.285, 20.471], [5.353, 7.18, 24.5], [5.179, 8.908, 20.293], [8.165, 0.177, 24.55], [5.172, 5.562, 20.433], [2.585, 1.927, 22.738], [10.403, 5.455, 20.482], [8.176, 4.054, 17.121], [9.07, 2.137, 18.745], [0.106, 7.18, 24.495], [8.165, 3.678, 24.548], [4.057, 8.926, 24.125], [6.722, 7.177, 23.026], [6.518, 5.463, 18.94], [0.058, 5.433, 22.537], [2.542, 0.238, 19.437], [7.833, 1.927, 22.738], [3.557, 4.867, 19.59], [0.341, 3.698, 17.574], [7.733, 3.748, 19.134], [1.472, 3.677, 23.021], [2.422, 7.341, 19.184], [8.164, 7.176, 24.551], [5.353, 0.179, 24.499], [7.834, 5.428, 22.737], [2.997, 4.166, 16.883], [5.244, 1.78, 20.388], [7.836, 8.926, 22.738], [5.354, 3.679, 24.5], [4.057, 5.426, 24.126], [3.267, 7.086, 17.387], [6.491, 7.246, 20.894], [4.058, 1.926, 24.127], [7.914, 0.391, 18.778], [6.146, 8.09, 18.568], [0.058, 8.931, 22.538], [5.307, 5.432, 22.543], [0.999, 6.465, 16.055], [0.105, 3.678, 24.493], [2.912, 3.678, 24.548], [3.998, 0.123, 20.823], [9.165, 7.215, 20.558], [10.343, 2.006, 20.395], [6.162, 3.675, 20.84], [6.722, 0.176, 23.027], [6.511, 0.07, 20.573], [9.112, 3.684, 20.72], [1.224, 8.998, 19.036], [2.913, 0.177, 24.549], [10.021, 5.474, 17.123], [0.058, 1.932, 22.536], [2.586, 8.927, 22.734], [1.207, 0.193, 20.963], [9.309, 5.427, 24.123], [6.721, 3.678, 23.026], [5.306, 1.932, 22.542], [2.215, 3.613, 18.712], [4.465, 6.536, 15.325], [2.912, 7.177, 24.548], [10.218, 8.985, 20.427], [2.585, 5.427, 22.736], [9.615, 2.435, 16.518], [2.437, 5.616, 14.08], [3.78, 7.288, 13.229], [3.934, 7.299, 20.509], [3.653, 2.089, 19.19], [1.226, 1.716, 18.889], [7.824, 7.164, 18.961], [8.839, 7.014, 14.137], [9.893, 9.194, 12.34], [8.051, 2.206, 15.248], [7.479, 5.46, 15.24], [8.664, 8.944, 18.917], [8.27, 4.224, 11.736], [8.352, 6.837, 17.156], [0.382, 2.015, 15.447], [7.435, 0.487, 15.599], [0.319, 6.168, 13.879], [2.854, 5.763, 15.966], [3.815, 9.284, 18.671], [6.562, 2.022, 18.878], [8.956, 0.579, 16.947], [9.038, 5.438, 19.005], [5.031, 8.4, 16.589], [8.301, 9.698, 14.562]]}, "structure_after_r2SCAN": {"cell_angstrom": [10.5, 10.5, 30.0], "elements": "O O Si Si O O O O O Si O O O Si Si Si O O Si O Si O O Si O Si O Si O O O O O O O Si Si O Si O Si Si Si O O O Si Si O Si O O O O Si O O Si O O O O O O Si O O O O O Si O Hf O O O O Hf Hf Hf O O O O O Hf O Hf O Hf O O O O Hf Hf O O Hf O O O Hf Hf Hf O O O O Hf O O Hf O O Hf Hf O O O O O O O O Hf O Hf O O O O Hf O O O Hf Hf O Hf O O Hf O Nb O Eu O O O Nb O O O Eu O O O O Nb Eu Nb O O O O Eu O", "tags": "010111000101001111101011001110110110000000100001010000011011101101010011221212221111212121112222121211121222112221121122122111121112122122211212111111111111111111111111", "positions_angstrom": [[4.548, 9.423, 6.49], [9.688, 3.734, 9.57], [1.286, 8.733, 9.1], [2.366, 2.101, 9.416], [1.966, 3.209, 12.378], [5.544, 0.187, 12.334], [8.358, 1.677, 8.661], [8.595, 7.397, 7.954], [8.01, 4.345, 7.766], [4.602, 6.0, 10.489], [7.079, 8.586, 6.001], [1.397, 0.45, 12.703], [4.397, 6.359, 8.878], [4.321, 5.8, 7.381], [7.856, 8.574, 14.102], [4.715, 0.371, 13.726], [8.79, 8.814, 10.085], [9.679, 5.068, 15.281], [9.456, 4.792, 10.759], [0.946, 1.65, 8.643], [9.349, 7.47, 9.364], [2.76, 8.645, 8.412], [6.081, 1.272, 9.973], [2.426, 1.644, 12.35], [8.089, 6.135, 5.775], [7.242, 4.876, 6.421], [8.017, 0.496, 11.491], [6.529, 1.184, 11.518], [4.111, 9.478, 14.277], [6.336, 0.711, 5.519], [4.858, 7.34, 11.296], [3.158, 5.437, 11.202], [6.229, 2.314, 7.558], [6.599, 8.171, 15.013], [3.629, 1.524, 13.404], [0.662, 1.818, 7.032], [0.393, 9.435, 6.425], [3.767, 2.085, 8.493], [6.037, 2.273, 5.96], [2.039, 2.406, 6.456], [8.977, 3.139, 8.23], [6.831, 1.205, 8.559], [1.06, 9.472, 12.116], [0.237, 0.528, 6.126], [6.647, 10.227, 7.938], [4.456, 2.57, 5.82], [3.451, 2.866, 7.075], [8.539, 9.46, 11.549], [1.895, 8.942, 5.983], [1.941, 4.364, 11.225], [9.952, 2.892, 6.947], [6.951, 3.549, 5.449], [3.434, 4.455, 7.357], [9.718, 8.455, 5.832], [8.378, 7.651, 6.367], [6.375, 5.086, 13.416], [2.006, 3.642, 9.79], [3.227, 8.516, 6.838], [1.744, 8.208, 12.845], [0.442, 5.067, 11.51], [2.793, 1.358, 10.776], [3.613, 6.975, 6.511], [6.447, 2.657, 12.172], [5.762, 4.858, 10.809], [6.135, 9.835, 6.44], [8.916, 6.217, 10.261], [0.512, 7.299, 9.276], [7.522, 8.624, 12.495], [0.296, 9.447, 8.038], [5.799, 5.492, 6.815], [6.687, 4.279, 12.067], [1.391, 9.472, 10.513], [1.504, 0.767, 22.954], [5.339, 9.521, 22.475], [6.676, 10.818, 17.22], [0.136, 0.771, 24.427], [1.25, 7.748, 20.865], [9.341, 2.516, 24.055], [1.503, 7.767, 22.953], [9.341, 9.515, 24.057], [1.129, 6.374, 18.699], [5.707, 0.878, 14.896], [1.264, 4.304, 20.67], [9.278, 0.885, 20.432], [5.384, 7.77, 24.433], [5.221, 9.487, 20.244], [8.196, 0.766, 24.483], [5.204, 6.154, 20.382], [2.616, 2.517, 22.671], [10.462, 6.05, 20.421], [8.111, 4.626, 17.127], [9.111, 2.725, 18.689], [0.136, 7.77, 24.428], [8.196, 4.267, 24.482], [4.088, 9.516, 24.058], [6.752, 7.767, 22.959], [6.551, 6.043, 18.909], [0.089, 6.023, 22.47], [2.583, 0.815, 19.385], [7.864, 2.517, 22.671], [3.593, 5.464, 19.528], [0.384, 4.282, 17.579], [7.762, 4.323, 19.114], [1.504, 4.267, 22.954], [2.465, 7.936, 19.114], [8.195, 7.766, 24.484], [5.384, 0.769, 24.432], [7.865, 6.018, 22.67], [3.068, 4.541, 16.898], [5.296, 2.352, 20.344], [7.866, 9.516, 22.671], [5.384, 4.269, 24.434], [4.088, 6.016, 24.06], [3.261, 7.645, 17.287], [6.531, 7.831, 20.856], [4.089, 2.516, 24.06], [7.974, 0.983, 18.753], [6.174, 8.672, 18.541], [0.089, 9.521, 22.471], [5.338, 6.022, 22.476], [1.037, 6.87, 15.97], [0.136, 4.268, 24.426], [2.943, 4.268, 24.482], [4.047, 0.696, 20.756], [9.235, 7.79, 20.527], [10.376, 2.596, 20.343], [6.207, 4.261, 20.784], [6.753, 0.766, 22.96], [6.556, 0.644, 20.532], [9.166, 4.263, 20.679], [1.256, 9.582, 18.988], [2.944, 0.767, 24.482], [10.037, 6.03, 17.068], [0.089, 2.522, 22.469], [2.617, 9.517, 22.667], [1.258, 0.768, 20.908], [9.34, 6.017, 24.056], [6.752, 4.267, 22.959], [5.337, 2.522, 22.476], [2.257, 4.162, 18.724], [4.699, 6.715, 15.456], [2.943, 7.767, 24.481], [10.273, 9.581, 20.377], [2.616, 6.017, 22.669], [9.707, 3.022, 16.453], [2.567, 5.895, 14.119], [3.979, 7.478, 13.23], [3.988, 7.877, 20.432], [3.683, 2.677, 19.201], [1.261, 2.288, 18.855], [7.882, 7.742, 18.943], [8.886, 7.344, 14.286], [9.963, 9.314, 12.308], [8.052, 2.692, 15.176], [7.308, 5.812, 15.263], [8.726, 9.547, 18.909], [8.324, 4.334, 11.799], [8.438, 7.438, 17.13], [0.533, 2.446, 15.486], [7.545, 0.943, 15.588], [0.383, 6.443, 13.837], [2.957, 6.151, 16.001], [3.817, 9.822, 18.64], [6.609, 2.592, 18.854], [9.043, 1.105, 16.918], [9.08, 5.992, 18.971], [5.028, 8.993, 16.521], [8.362, 10.082, 14.519]]}, "run_times": ["melt and quench of 2 cells with the learned potential PET-MAD, 64 runs (168 atoms): 2,501 to 6,194 s each on 4 vCPUs (AMD EPYC, Intel Xeon).", "r²SCAN relaxation in VASP, 128 runs (168 atoms): 1,434 to 18,487 s each on 16 vCPUs (AMD EPYC, Intel Xeon).", "HSE06 single point in VASP, 4 runs (168 atoms): 1,682 to 2,807 s each on 16 vCPUs (AMD EPYC, Intel Xeon)."]}